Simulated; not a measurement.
{"formula": "KOsCl6", "space_group": "R-3", "property": "magnetic ordering temperature, exchange couplings and magnons", "method": {"name": "r²SCAN+rVV10 fit to collinear orders' energies, with a classical Monte Carlo", "program": "The DFT code and UppASD 6.0.2", "known_error": "On insulators in our tests, it came within a quarter of the measured ordering temperature for 8 of 17, and was mostly too high."}, "notes": ["The couplings are from the energies of collinear orders, with the relaxed crystal held. 14 runs were made, in cells of up to 32 atoms. The k-meshes have 12 to 27 points.", "The magnons are from linear spin-wave theory without anisotropy.", "The Curie–Weiss temperature is much rougher than an ordering temperature, and can have the wrong sign where couplings compete.", "A coupling's neighbours are the number of such pairs that an atom of its first site has, on average.", "With the same couplings, quantum spins S would have mean-field and Curie–Weiss temperatures (S + 1)/S times as large as these classical ones.", "The values leave out spin–orbit coupling.", "The remaining notes are on the crystal's structure and ground state.", "Without a U, the gap in r²SCAN+rVV10 of a compound with moments on an open d shell can be several times too narrow.", "With spin–orbit coupling a gap in r²SCAN+rVV10 is usually too narrow, so it needn't be nearer the real one than the gap without.", "The magnetic orders were compared without spin–orbit coupling, which is strong on Os, and can change which is lowest.", "r²SCAN+rVV10 can choose the wrong magnetic order, or give one to a crystal that really has none."], "caution": "The crystal's structure or ground state is in some doubt; see the notes after the results.", "structure": {"cell": {"a": 9.184, "c": 8.189}, "sites": [["K", "3a", 0, 0, 0], ["Os", "3b", 0, 0, 0.5], ["Cl", "18f", 0.0539, 0.2253, 0.6643]], "relaxed_in": "r²SCAN+rVV10", "starting_structure": "a calculated one, made by putting other elements into a structure from the Materials Project or the Crystallography Open Database and relaxing it with the learned potential PET-OMat"}, "values": {"neel_temperature_K": 107, "mean_field_temperature_K": 150, "curie_weiss_temperature_K": -164, "model_keeps_the_order": true, "magnon_bandwidth_meV": 26, "fastest_magnon_speed_km_per_s": 15, "slowest_magnon_speed_km_per_s": 10, "mean_spins_with_what_they_induce_μB": {"Os": 3.0}, "chief_couplings": [{"pair": "Os–Os", "distance_Å": 5.96, "neighbours": 6, "spins": "opposed", "J_meV": -6.76}, {"pair": "Os–Os", "distance_Å": 7.61, "neighbours": 6, "spins": "parallel", "J_meV": -0.29}]}, "ground_state": {"method": "r²SCAN+rVV10", "program": "dft", "energy_above_hull_meV_per_atom": 10, "magnetic_order": "antiferromagnetic"}, "notes_on_the_results": {"notes": ["They are fitted to E = −Σ J e·e over pairs of unit vectors, so a positive J favours parallel spins. There are 4 couplings, out to 9.2 Å, which take in those of longer bonds. Of the couplings, 2 are too small to tell from none, and taken as none. The fit misses the energies by 0.29 meV per spin, where those energies span 41 meV per spin.", "All of one atom's couplings add up to: Os +38.8 meV. In such a sum each counts as positive where it favours this order. In the model, parallel spins lie 41 meV per spin above this order, with the structure held.", "In the model this order is stable against every small turn, so no spiral, canting or other order lies lower.", "The remaining notes are on the crystal's structure and ground state.", "The crystal's strongest bonds, judged by their lengths, formed chains before its relaxation, and now form a three-dimensional network.", "The crystal lies 10 meV per atom above another structure of this formula, one from our own calculations in space group C2/c."]}, "run_times": {"this_property": ["r²SCAN+rVV10 single point, 2 runs (16 atoms, 3×3×3 k-mesh, spin-polarised): 16 to 17 s each on 4 vCPUs (Intel Xeon).", "r²SCAN+rVV10 single point, 12 runs (spin-polarised): from 4 s (16 atoms, 24 k-points) to 34 s (32 atoms, 18 k-points) on 16 vCPUs, summing to 3.4 min.", "UppASD, classical Heisenberg Monte Carlo temperature scan with the model's ground state and spin waves (2 spins and 12 couplings per cell, supercells of some thousands of spins): 26 s on 16 vCPUs (AMD EPYC).", "Together these used 64 vCPU-minutes."]}}